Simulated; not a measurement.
{"formula": "TlMnCl3", "space_group": "Pm-3m", "property": "the elastic constants, and the bulk, shear and Young's moduli, in a hybrid", "method": {"name": "small strains in a hybrid, starting from the crystal as relaxed in HSEsol", "program": "dft", "run_in": "HSEsol", "as_run": ["The DFT code strained the relaxed crystal in HSEsol. Its stresses aren't corrected for its coarse k-mesh, since r²SCAN may not hold this insulator's state."], "in_general": "The crystal is strained slightly along each independent direction, in the hybrid that relaxed it and its own magnetic order. Each cell's atoms are relaxed on a coarse k-mesh, and r²SCAN's change of stress on a fine one corrects for that, except in a magnetic or correlated insulator, or where a strain nearly closes r²SCAN's gap. The moduli are Hill's means at 0 K. The DFT code relaxes the crystal and each strained cell's atoms, and gives the stresses. Our own scripts combine them and fit the constants."}, "caution": "Some of these results are doubtful; see the notes after them.", "values": {"bulk_modulus_in_GPa": 40, "shear_modulus_in_GPa": 19, "Young's_modulus_in_GPa": 50}, "structure": {"cell": {"a": 4.963}, "sites": [["Tl", "1a", 0, 0, 0], ["Mn", "1b", 0.5, 0.5, 0.5], ["Cl", "3c", 0, 0.5, 0.5]], "relaxed_in": "HSEsol", "starting_structure": "a calculated one from the Materials Project"}, "notes_on_the_results": {"notes": ["The DFT code strained the relaxed crystal in HSEsol. Its stresses aren't corrected for its coarse k-mesh, since r²SCAN may not hold this insulator's state.", "Elastic constants in GPa (atoms relaxed under strains of about 1%): C₁₁ = 71.3, C₁₂ = 24.7, C₄₄ = 17.1.", "A polycrystal, by Hill's mean: bulk modulus 40.2 GPa, shear modulus 19.4 GPa, Young's modulus 50.1 GPa, Poisson's ratio 0.29."]}, "run_times": {"this_calculation": ["HSEsol relaxation in a fixed cell for the elastic constants, 3 runs (10 atoms, 16 k-points, spin-polarised, 1 step): 38 to 76 s each on 16 vCPUs (AMD EPYC), summing to 2.9 min."]}}